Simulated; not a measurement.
{"material": "amorphous Ga₀.₆Al₀.₄O₁.₅ on monolayer MoTe₂", "family": "amorphous insulators on monolayer channels", "design": {"channel": "MoTe2", "host": "Ga", "guest": "Al", "share": 0.4, "nitrogen": 0}, "what": "one periodic stack of amorphous Ga₀.₆Al₀.₄O₁.₅ and monolayer MoTe₂, with two interfaces", "formula": "Al27Ga41Mo12H8O106Te24", "method": "A stack is periodic, with one perfect trigonal prismatic sheet of 12 formula units between the two faces of a film of the insulator. The film was melted and quenched alone by the learned potential PET-MAD, with every mass set to 25 u, and four hydrogens on each face, which extra anions balance (two H₂O in an oxide). Restraints kept it within 21 Å, the anions apart, and each hydrogen on an anion near its face. That potential, with D3's dispersion, laid the sheet on the film and set the stack's height. Then r²SCAN+rVV10 relaxed its atoms for up to about eight steps at Γ, and r²SCAN at one other k-point lined up the sheet and the film's middle by the potentials at their atoms. The insulator's edges are medians over 6 cells of the glass alone, which PET-MAD quenched and r²SCAN relaxed. They are from PBE0 with 1/ε∞ of exact exchange, in one snapshot of PET-MAD's zero-point and 300 K vibrations. The sheet is cut from the 2H crystal, as r²SCAN+rVV10 relaxes that. Its edges are the free sheet's in HSE06, each moved as spin–orbit coupling moves r²SCAN's. The code is our DFT code, but for the crystal, the spin–orbit shifts and the glass's ε∞, which are VASP's.", "check_against_measurements": {"summary": "This method failed its check, against 20 barriers for holes by photoemission on MoS₂ and WS₂ of one or more layers. A change of insulator was 1.31 eV off (root mean square), where 0.5 was allowed and predicting no change gives 1.28. The values were 1.0 eV off, and the worst, one each of TiO₂ and ZnO, 2.5 eV. Three changes of channel on silica were 0.95 eV off, against 0.57. Six conduction edges by internal photoemission were from 0.4 eV too low to 1.4 eV too high. These figures are from before hydrogen was tethered to the anions in the melt. The channel's gap, which the barrier for electrons subtracts, is unchecked, as are the density, the permittivity and the bonds.", "properties": {}}, "caveats": ["The barriers rest on the dipoles of the film's faces, which the potential and the assumed amount of hydrogen set, and the standard errors leave that out. The potential feels no long-range field, and nothing keeps a film unpolarised. So a stack's barriers are for the film's middle, between faces whose own can differ by 2 eV. An insulator that is grown on a sheet may meet it quite differently, and its screening of the sheet's gap isn't included.", "A stack has a gap if r²SCAN gives it over 0.3 eV at its one k-point. The others are averaged in, and the mean is unsound if they are the majority.", "By our own rule, a cell is partly crystallised if its cations' strongest Bragg peak is over half a perfect crystal's. Glassy ones have 0.15 to 0.4 of it, and some lie between.", "The hybrid's gaps of these glasses can miss those of real films by about 2 eV either way. Silica's is 9.9 eV against a measured 8.9 (Afanas'ev and Stesmans, 2000).", "The quick quench leaves defects in some films, such as molecules of water, or silicon with under four anions."], "this_stack": {"electron_barrier_ev": 0.614, "hole_barrier_ev": 3.396, "r2scan_gap_at_one_k_point_ev": 1.486}, "mean_of_all_stacks": {"electron_barrier_ev": 0.265, "hole_barrier_ev": 3.745, "percent_with_a_gap": 100.0}, "partly_crystallised": false, "strongest_bragg_peak_of_the_cations": 0.147, "closest_pair_across_without_hydrogen": {"atoms": "Te–O", "angstrom": 2.9}, "hydrogens_on_no_anion": 0, "oxygens_with_two_or_more_hydrogens": 0, "quench_ps": 15.3, "structure_from_learned_potential": {"lattice_angstrom": [[12.271, 0.0, 0.0], [-6.135, 10.627, 0.0], [0.0, 0.0, 26.721]], "sites_fractional": [["Mo", 0.1843, 0.6735, 0.0603], ["Te", 0.8497, 0.3404, 0.9908], ["Te", 0.8505, 0.3409, 0.1251], ["Mo", 0.3512, 0.007, 0.0605], ["Te", 0.0189, 0.6751, 0.9932], ["Te", 0.0156, 0.6721, 0.1267], ["Mo", 0.1819, 0.175, 0.0606], ["Te", 0.85, 0.8395, 0.9919], ["Te", 0.8476, 0.84, 0.1265], ["Mo", 0.3495, 0.5067, 0.0594], ["Te", 0.0165, 0.1732, 0.9914], ["Te", 0.0138, 0.1733, 0.1267], ["Mo", 0.5154, 0.8395, 0.0582], ["Te", 0.1835, 0.508, 0.992], ["Te", 0.1824, 0.5051, 0.1267], ["Mo", 0.5153, 0.3382, 0.0602], ["Te", 0.1825, 0.0078, 0.9954], ["Te", 0.1829, 0.0073, 0.1275], ["Mo", 0.6829, 0.6731, 0.0588], ["Te", 0.3487, 0.3392, 0.9928], ["Te", 0.3496, 0.3407, 0.1272], ["Mo", 0.8497, 0.0067, 0.0585], ["Te", 0.5161, 0.6725, 0.9915], ["Te", 0.5166, 0.674, 0.1258], ["Mo", 0.683, 0.1734, 0.0584], ["Te", 0.3479, 0.8401, 0.9921], ["Te", 0.3514, 0.84, 0.127], ["Mo", 0.8493, 0.5065, 0.0588], ["Te", 0.5152, 0.1724, 0.9922], ["Te", 0.5184, 0.1733, 0.1273], ["Mo", 0.0145, 0.8391, 0.0604], ["Te", 0.681, 0.5045, 0.9922], ["Te", 0.683, 0.5067, 0.1262], ["Mo", 0.0163, 0.34, 0.0585], ["Te", 0.6827, 0.0062, 0.9911], ["Te", 0.682, 0.0047, 0.1248], ["Al", 0.5464, 0.0266, 0.57], ["Ga", 0.3848, 0.4382, 0.7137], ["O", 0.5711, 0.3105, 0.4715], ["Ga", 0.184, 0.3362, 0.5034], ["Al", 0.3773, 0.8149, 0.7323], ["O", 0.134, 0.3392, 0.2825], ["Ga", 0.8355, 0.5786, 0.5913], ["O", 0.534, 0.0796, 0.5077], ["O", 0.0438, 0.1433, 0.6662], ["O", 0.9916, 0.621, 0.6166], ["O", 0.9952, 0.4112, 0.3669], ["O", 0.0848, 0.3407, 0.7639], ["Al", 0.4872, 0.3071, 0.3107], ["O", 0.496, 0.3252, 0.8744], ["O", 0.5858, 0.5357, 0.507], ["O", 0.9066, 0.6871, 0.4332], ["Ga", 0.1621, 0.5178, 0.747], ["O", 0.6595, 0.5534, 0.8371], ["Ga", 0.3143, 0.9809, 0.835], ["O", 0.9154, 0.0406, 0.4525], ["O", 0.0394, 0.2042, 0.5511], ["O", 0.6966, 0.1709, 0.5844], ["O", 0.4925, 0.6579, 0.4089], ["O", 0.5609, 0.4787, 0.2988], ["O", 0.2914, 0.5167, 0.707], ["O", 0.8478, 0.1904, 0.6971], ["Ga", 0.5974, 0.4016, 0.5305], ["Al", 0.9095, 0.4099, 0.8258], ["O", 0.3765, 0.951, 0.7201], ["Al", 0.2189, 0.0603, 0.7607], ["Al", 0.7617, 0.8719, 0.7999], ["O", 0.1535, 0.7131, 0.5301], ["Ga", 0.1882, 0.9822, 0.4499], ["O", 0.3392, 0.4267, 0.4543], ["O", 0.6123, 0.0007, 0.6552], ["Al", 0.3433, 0.5858, 0.453], ["Al", 0.2925, 0.7753, 0.4073], ["O", 0.7516, 0.9015, 0.7321], ["Ga", 0.0979, 0.5438, 0.5121], ["Ga", 0.0224, 0.063, 0.5095], ["O", 0.7929, 0.1741, 0.4124], ["Ga", 0.6659, 0.2492, 0.7596], ["Al", 0.7915, 0.578, 0.3874], ["O", 0.0002, 0.4397, 0.5628], ["O", 0.3665, 0.0354, 0.3351], ["Al", 0.1056, 0.2037, 0.7838], ["Ga", 0.5095, 0.8284, 0.5121], ["Ga", 0.0454, 0.1717, 0.4141], ["O", 0.6255, 0.929, 0.5618], ["Ga", 0.8283, 0.6726, 0.8419], ["O", 0.9291, 0.1093, 0.7745], ["O", 0.8873, 0.6693, 0.3378], ["Al", 0.5223, 0.5578, 0.3515], ["Ga", 0.8562, 0.828, 0.6026], ["O", 0.4474, 0.0609, 0.6122], ["O", 0.8061, 0.444, 0.8581], ["O", 0.7498, 0.5982, 0.6448], ["O", 0.0893, 0.0422, 0.7963], ["O", 0.8406, 0.3495, 0.7646], ["O", 0.4374, 0.8666, 0.3713], ["O", 0.6165, 0.205, 0.6944], ["O", 0.9117, 0.2796, 0.8526], ["O", 0.6829, 0.1386, 0.2199], ["Ga", 0.0002, 0.3082, 0.3193], ["O", 0.4826, 0.6641, 0.5027], ["O", 0.7175, 0.9655, 0.8376], ["O", 0.2296, 0.6939, 0.7488], ["O", 0.053, 0.5366, 0.8], ["Al", 0.0935, 0.5529, 0.3952], ["Ga", 0.4525, 0.535, 0.5485], ["O", 0.4965, 0.8386, 0.7741], ["Ga", 0.4344, 0.154, 0.4952], ["Ga", 0.099, 0.8643, 0.6754], ["O", 0.329, 0.1409, 0.4399], ["Ga", 0.4023, 0.2951, 0.8118], ["O", 0.2537, 0.6064, 0.4031], ["O", 0.9927, 0.7275, 0.823], ["O", 0.6344, 0.9468, 0.4648], ["O", 0.2868, 0.9955, 0.523], ["Al", 0.2963, 0.8489, 0.5053], ["Ga", 0.0877, 0.6994, 0.7765], ["O", 0.1348, 0.7071, 0.3753], ["O", 0.453, 0.254, 0.5527], ["O", 0.6345, 0.0653, 0.3217], ["Ga", 0.3369, 0.621, 0.6488], ["O", 0.4536, 0.6106, 0.611], ["O", 0.9469, 0.1501, 0.3489], ["Ga", 0.4922, 0.0432, 0.6756], ["O", 0.8301, 0.0212, 0.6337], ["O", 0.2345, 0.2787, 0.8338], ["O", 0.198, 0.0239, 0.6969], ["Ga", 0.2919, 0.0288, 0.5904], ["O", 0.8604, 0.7191, 0.5536], ["O", 0.1861, 0.899, 0.7861], ["O", 0.009, 0.5087, 0.4531], ["Al", 0.6551, 0.4095, 0.8453], ["Ga", 0.0247, 0.7695, 0.3742], ["O", 0.3212, 0.2189, 0.2955], ["O", 0.7502, 0.4209, 0.3903], ["Ga", 0.2454, 0.3134, 0.3156], ["O", 0.4028, 0.8657, 0.5543], ["Ga", 0.7388, 0.2006, 0.6513], ["Al", 0.4942, 0.0325, 0.3588], ["O", 0.3519, 0.1296, 0.8009], ["Ga", 0.2067, 0.1748, 0.6727], ["O", 0.4561, 0.4414, 0.775], ["Al", 0.9493, 0.3257, 0.7292], ["O", 0.1909, 0.1988, 0.3738], ["Ga", 0.8184, 0.3276, 0.5578], ["Ga", 0.255, 0.084, 0.3479], ["Ga", 0.6643, 0.1202, 0.4624], ["Ga", 0.8564, 0.6781, 0.6991], ["O", 0.9615, 0.9754, 0.571], ["Al", 0.1505, 0.7198, 0.5955], ["O", 0.0242, 0.7203, 0.7146], ["O", 0.0421, 0.9236, 0.4864], ["Al", 0.6781, 0.194, 0.2785], ["Ga", 0.5615, 0.961, 0.8213], ["O", 0.8426, 0.2958, 0.2962], ["O", 0.2264, 0.5126, 0.5038], ["Ga", 0.876, 0.0561, 0.7039], ["Ga", 0.6045, 0.6376, 0.4547], ["Al", 0.0116, 0.4847, 0.6302], ["O", 0.0588, 0.3109, 0.4463], ["Ga", 0.8223, 0.1376, 0.8183], ["O", 0.1573, 0.1813, 0.4725], ["O", 0.5427, 0.6984, 0.3174], ["O", 0.2332, 0.2223, 0.742], ["O", 0.8013, 0.2696, 0.4923], ["Ga", 0.5436, 0.8023, 0.3709], ["O", 0.6666, 0.1198, 0.7952], ["O", 0.7151, 0.9142, 0.3779], ["O", 0.309, 0.3784, 0.5553], ["Al", 0.7595, 0.9274, 0.4438], ["O", 0.117, 0.9459, 0.381], ["O", 0.4336, 0.9535, 0.8582], ["Al", 0.6165, 0.578, 0.7739], ["O", 0.4801, 0.3097, 0.3773], ["O", 0.2467, 0.1456, 0.6064], ["O", 0.1853, 0.8673, 0.6185], ["O", 0.6478, 0.5842, 0.3942], ["O", 0.9364, 0.8353, 0.6628], ["O", 0.6223, 0.7213, 0.7899], ["O", 0.8481, 0.3676, 0.6319], ["O", 0.5896, 0.3226, 0.7911], ["O", 0.169, 0.9457, 0.8751], ["Al", 0.6045, 0.3026, 0.4089], ["Ga", 0.8942, 0.7717, 0.4865], ["Al", 0.9801, 0.1094, 0.6044], ["Al", 0.671, 0.9149, 0.6211], ["Ga", 0.575, 0.769, 0.7302], ["O", 0.5372, 0.4662, 0.5957], ["Al", 0.0455, 0.8949, 0.8251], ["Al", 0.3778, 0.3112, 0.5946], ["O", 0.757, 0.4431, 0.5511], ["O", 0.196, 0.6176, 0.6234], ["O", 0.3651, 0.7663, 0.4671], ["O", 0.6902, 0.7757, 0.6217], ["O", 0.3671, 0.4365, 0.3533], ["O", 0.8511, 0.6663, 0.9103], ["Al", 0.5974, 0.6044, 0.6365], ["Ga", 0.9188, 0.3304, 0.4389], ["O", 0.7522, 0.7902, 0.4684], ["O", 0.8745, 0.845, 0.8296], ["O", 0.5545, 0.5981, 0.703], ["O", 0.2572, 0.8785, 0.4436], ["O", 0.0424, 0.4602, 0.6933], ["Ga", 0.3426, 0.3045, 0.416], ["O", 0.5922, 0.2647, 0.2907], ["O", 0.5661, 0.14, 0.4084], ["O", 0.3536, 0.3334, 0.6607], ["Ga", 0.7743, 0.0812, 0.3574], ["O", 0.4487, 0.7637, 0.6858], ["O", 0.7717, 0.6238, 0.7554], ["H", 0.7512, 0.1989, 0.1997], ["H", 0.8459, 0.3577, 0.3203], ["H", 0.6462, 0.5133, 0.287], ["H", 0.5943, 0.733, 0.2882], ["H", 0.1744, 0.9878, 0.9064], ["H", 0.8657, 0.5958, 0.9103], ["H", 0.2433, 0.3518, 0.8506], ["H", 0.4744, 0.3636, 0.9013]]}, "structure_after_r2scan": {"lattice_angstrom": [[12.271, 0.0, 0.0], [-6.135, 10.627, 0.0], [0.0, 0.0, 26.721]], "sites_fractional": [["Mo", 0.1949, 0.6858, 0.0586], ["Te", 0.8608, 0.3374, 0.9874], ["Te", 0.8619, 0.3385, 0.1269], ["Mo", 0.3774, 0.0033, 0.0586], ["Te", 0.0297, 0.6713, 0.9884], ["Te", 0.0269, 0.6701, 0.1282], ["Mo", 0.1928, 0.1871, 0.059], ["Te", 0.8613, 0.8385, 0.9874], ["Te", 0.8598, 0.837, 0.1279], ["Mo", 0.3767, 0.5044, 0.0582], ["Te", 0.0274, 0.1707, 0.9875], ["Te", 0.0256, 0.1707, 0.1287], ["Mo", 0.5111, 0.82, 0.0571], ["Te", 0.1948, 0.5046, 0.9966], ["Te", 0.1946, 0.5037, 0.1197], ["Mo", 0.5101, 0.3194, 0.0589], ["Te", 0.1941, 0.0046, 0.9996], ["Te", 0.1936, 0.0034, 0.12], ["Mo", 0.6941, 0.6856, 0.0573], ["Te", 0.3595, 0.3366, 0.9892], ["Te", 0.3604, 0.3375, 0.1291], ["Mo", 0.8769, 0.0044, 0.0578], ["Te", 0.5276, 0.6694, 0.9869], ["Te", 0.5284, 0.6711, 0.1278], ["Mo", 0.6936, 0.1852, 0.0578], ["Te", 0.3596, 0.8367, 0.9876], ["Te", 0.3621, 0.8366, 0.1285], ["Mo", 0.8754, 0.504, 0.0576], ["Te", 0.5269, 0.1694, 0.988], ["Te", 0.5278, 0.1697, 0.1289], ["Mo", 0.0102, 0.8205, 0.0581], ["Te", 0.6905, 0.5003, 0.9968], ["Te", 0.6935, 0.5037, 0.1192], ["Mo", 0.013, 0.3222, 0.0577], ["Te", 0.694, 0.0034, 0.9958], ["Te", 0.6932, 0.001, 0.1179], ["Al", 0.5546, 0.0289, 0.5738], ["Ga", 0.3452, 0.4057, 0.7188], ["O", 0.5756, 0.3109, 0.4711], ["Ga", 0.1835, 0.3324, 0.503], ["Al", 0.3732, 0.8191, 0.7329], ["O", 0.1372, 0.3415, 0.285], ["Ga", 0.8309, 0.5599, 0.599], ["O", 0.5447, 0.0858, 0.5102], ["O", 0.0339, 0.1445, 0.6636], ["O", 0.9998, 0.6361, 0.6178], ["O", 0.9948, 0.4091, 0.3687], ["O", 0.0957, 0.3567, 0.7695], ["Al", 0.4883, 0.3029, 0.3104], ["O", 0.4969, 0.3274, 0.8756], ["O", 0.5802, 0.5321, 0.5067], ["O", 0.9052, 0.6831, 0.4344], ["Ga", 0.1571, 0.5247, 0.7483], ["O", 0.6526, 0.5546, 0.8353], ["Ga", 0.3056, 0.9898, 0.8353], ["O", 0.915, 0.0357, 0.4517], ["O", 0.0329, 0.2005, 0.5499], ["O", 0.7102, 0.1887, 0.5885], ["O", 0.4924, 0.6561, 0.4097], ["O", 0.5583, 0.4741, 0.2988], ["O", 0.2868, 0.5153, 0.7091], ["O", 0.8468, 0.2035, 0.6891], ["Ga", 0.5965, 0.4019, 0.5301], ["Al", 0.9087, 0.4133, 0.8269], ["O", 0.3745, 0.9549, 0.7175], ["Al", 0.2104, 0.0669, 0.7599], ["Al", 0.7492, 0.8709, 0.8014], ["O", 0.1577, 0.7117, 0.5317], ["Ga", 0.1898, 0.9824, 0.4531], ["O", 0.3361, 0.4244, 0.4549], ["O", 0.5817, 0.9778, 0.6406], ["Al", 0.3417, 0.5854, 0.4548], ["Al", 0.2919, 0.7736, 0.4079], ["O", 0.7451, 0.9096, 0.7343], ["Ga", 0.0944, 0.5394, 0.5157], ["Ga", 0.0181, 0.0575, 0.5099], ["O", 0.7927, 0.1688, 0.4107], ["Ga", 0.6641, 0.2523, 0.7615], ["Al", 0.7917, 0.5768, 0.3874], ["O", 0.9906, 0.4375, 0.5679], ["O", 0.3657, 0.0308, 0.3362], ["Al", 0.1033, 0.2148, 0.7851], ["Ga", 0.5123, 0.8307, 0.5108], ["Ga", 0.0465, 0.1663, 0.4143], ["O", 0.6403, 0.9386, 0.5546], ["Ga", 0.8219, 0.6768, 0.8398], ["O", 0.9254, 0.1434, 0.7674], ["O", 0.8889, 0.6713, 0.3388], ["Al", 0.5225, 0.5552, 0.3515], ["Ga", 0.8518, 0.817, 0.6009], ["O", 0.4536, 0.0765, 0.6107], ["O", 0.805, 0.4478, 0.8577], ["O", 0.7472, 0.5998, 0.6472], ["O", 0.0776, 0.0516, 0.7938], ["O", 0.84, 0.3411, 0.7666], ["O", 0.4371, 0.8634, 0.3716], ["O", 0.6137, 0.2026, 0.6962], ["O", 0.9117, 0.2832, 0.8544], ["O", 0.6875, 0.1275, 0.222], ["Ga", 0.0001, 0.3069, 0.32], ["O", 0.4804, 0.6633, 0.5037], ["O", 0.7132, 0.9708, 0.8382], ["O", 0.2246, 0.7003, 0.7499], ["O", 0.0468, 0.5429, 0.8004], ["Al", 0.092, 0.5513, 0.3977], ["Ga", 0.451, 0.5357, 0.55], ["O", 0.493, 0.8444, 0.7745], ["Ga", 0.4401, 0.1541, 0.4947], ["Ga", 0.0977, 0.8661, 0.6744], ["O", 0.331, 0.1408, 0.4399], ["Ga", 0.4075, 0.3022, 0.814], ["O", 0.2522, 0.6041, 0.4047], ["O", 0.9895, 0.7377, 0.823], ["O", 0.6298, 0.94, 0.4593], ["O", 0.2903, 0.9955, 0.5222], ["Al", 0.2989, 0.8474, 0.5059], ["Ga", 0.0821, 0.7048, 0.7777], ["O", 0.1329, 0.7051, 0.3777], ["O", 0.4505, 0.2555, 0.5509], ["O", 0.6351, 0.0619, 0.3224], ["Ga", 0.3343, 0.6176, 0.6513], ["O", 0.4505, 0.6107, 0.6123], ["O", 0.9489, 0.1482, 0.3485], ["Ga", 0.4925, 0.0424, 0.6729], ["O", 0.8178, 0.0165, 0.6335], ["O", 0.2366, 0.2832, 0.8334], ["O", 0.1883, 0.0281, 0.6965], ["Ga", 0.2962, 0.0335, 0.5892], ["O", 0.8564, 0.7057, 0.555], ["O", 0.1787, 0.9105, 0.7855], ["O", 0.0082, 0.5033, 0.4558], ["Al", 0.6549, 0.4154, 0.8467], ["Ga", 0.0244, 0.7699, 0.3766], ["O", 0.3218, 0.2156, 0.2973], ["O", 0.7518, 0.4197, 0.3893], ["Ga", 0.2464, 0.3103, 0.3164], ["O", 0.4088, 0.8691, 0.5546], ["Ga", 0.7477, 0.2481, 0.6526], ["Al", 0.4949, 0.0291, 0.3587], ["O", 0.3457, 0.1373, 0.7987], ["Ga", 0.194, 0.1708, 0.6675], ["O", 0.4524, 0.4395, 0.7723], ["Al", 0.9505, 0.3113, 0.7336], ["O", 0.1924, 0.1979, 0.3749], ["Ga", 0.8174, 0.3295, 0.5512], ["Ga", 0.2579, 0.0825, 0.3512], ["Ga", 0.6641, 0.1144, 0.4608], ["Ga", 0.8544, 0.6857, 0.7004], ["O", 0.946, 0.9694, 0.5699], ["Al", 0.157, 0.726, 0.5969], ["O", 0.0216, 0.7249, 0.7153], ["O", 0.0408, 0.9178, 0.4889], ["Al", 0.6798, 0.1897, 0.2782], ["Ga", 0.5528, 0.9633, 0.8228], ["O", 0.8436, 0.2945, 0.2971], ["O", 0.2222, 0.5088, 0.5052], ["Ga", 0.8612, 0.0594, 0.7009], ["Ga", 0.6036, 0.6361, 0.455], ["Al", 0.0111, 0.4973, 0.6355], ["O", 0.06, 0.3062, 0.4456], ["Ga", 0.8141, 0.1427, 0.8207], ["O", 0.1555, 0.1746, 0.4737], ["O", 0.5405, 0.6945, 0.3183], ["O", 0.2228, 0.232, 0.7392], ["O", 0.8029, 0.2649, 0.4894], ["Ga", 0.5444, 0.8004, 0.3716], ["O", 0.658, 0.1227, 0.7982], ["O", 0.7179, 0.9083, 0.3763], ["O", 0.3069, 0.3787, 0.5555], ["Al", 0.7598, 0.9222, 0.4425], ["O", 0.1179, 0.9459, 0.3835], ["O", 0.4215, 0.9561, 0.8568], ["Al", 0.6101, 0.5816, 0.7714], ["O", 0.4818, 0.3065, 0.3771], ["O", 0.2417, 0.1439, 0.603], ["O", 0.1936, 0.8745, 0.6198], ["O", 0.6468, 0.5809, 0.3944], ["O", 0.9353, 0.8386, 0.6617], ["O", 0.6133, 0.7223, 0.7919], ["O", 0.8392, 0.4165, 0.6398], ["O", 0.5889, 0.3276, 0.7919], ["O", 0.1627, 0.9639, 0.8739], ["Al", 0.6068, 0.3009, 0.4085], ["Ga", 0.8928, 0.764, 0.4892], ["Al", 0.9649, 0.1051, 0.6026], ["Al", 0.6655, 0.9074, 0.6152], ["Ga", 0.5686, 0.7676, 0.7307], ["O", 0.5349, 0.4656, 0.5972], ["Al", 0.0378, 0.9043, 0.8249], ["Al", 0.3757, 0.311, 0.5941], ["O", 0.7567, 0.4433, 0.5491], ["O", 0.1941, 0.6187, 0.6266], ["O", 0.3648, 0.7644, 0.4677], ["O", 0.6859, 0.771, 0.6177], ["O", 0.3681, 0.4326, 0.3552], ["O", 0.843, 0.6693, 0.908], ["Al", 0.5938, 0.6039, 0.6387], ["Ga", 0.9208, 0.3255, 0.4366], ["O", 0.7522, 0.7868, 0.4691], ["O", 0.8681, 0.8518, 0.829], ["O", 0.5648, 0.6151, 0.7047], ["O", 0.2587, 0.8779, 0.4444], ["O", 0.0367, 0.4509, 0.6954], ["Ga", 0.3464, 0.3071, 0.4156], ["O", 0.5919, 0.2587, 0.2905], ["O", 0.565, 0.1368, 0.4088], ["O", 0.3437, 0.3293, 0.6595], ["Ga", 0.7759, 0.0752, 0.3562], ["O", 0.4402, 0.7606, 0.6884], ["O", 0.7718, 0.6346, 0.7575], ["H", 0.7509, 0.1827, 0.1988], ["H", 0.8448, 0.356, 0.3209], ["H", 0.64, 0.5124, 0.2831], ["H", 0.5755, 0.7229, 0.2856], ["H", 0.1634, 0.9799, 0.9097], ["H", 0.8678, 0.6058, 0.9091], ["H", 0.2397, 0.3442, 0.8568], ["H", 0.4717, 0.3569, 0.9046]]}, "definitions": "The barrier for holes is the channel's valence edge less the insulator's, and that for electrons is the insulator's conduction edge less the channel's. By our own rule, the glass's valence edge passes over one filled level for every 20 anions, which in oxides usually puts it 0.2 to 0.7 eV under the highest, and with nitrogen can put it further. Its conduction edge passes over up to as many empty levels that are spread over fewer than ten atoms.", "run_times": ["r²SCAN and HSE06 on the channel in our DFT code, 2 runs (3 to 12 atoms): 17 to 235 s each on 16 vCPUs (AMD EPYC, Intel Xeon).", "melt, quench and vibrations of the glass with PET-MAD, 6 runs (125 atoms): 1,431 to 3,516 s each on 4 vCPUs (AMD EPYC, Intel Xeon).", "r²SCAN relaxation of the glass in our DFT code, 6 runs (125 atoms): 185 to 654 s each on 16 vCPUs (AMD EPYC, Intel Xeon).", "levels of the glass in our DFT code, once with HSE06 and twice with dielectric-dependent PBE0, 6 runs (125 atoms): 289 to 630 s each on 16 vCPUs (AMD EPYC, Intel Xeon).", "melt and quench of the film with PET-MAD, 16 runs (182 atoms): 1,512 to 4,133 s each on 4 vCPUs (AMD EPYC, Intel Xeon).", "relaxation of the sheet on the film with PET-MAD and D3, 16 runs (218 atoms): 268 to 1,009 s each on 4 vCPUs (AMD EPYC, Intel Xeon).", "r²SCAN+rVV10 relaxation of the stack in our DFT code, 16 runs (218 atoms): 98 to 189 s each on 16 vCPUs (AMD EPYC, Intel Xeon)."]}